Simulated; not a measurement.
{"formula": "Ag7Zn4Al", "space_group": "C2/m", "property": "Bader charges", "method": {"name": "r²SCAN, with Bader's analysis of the density", "program": "our DFT code", "known_error": "In our tests on over 100 crystals, our DFT code's and VASP's mean charges of an element differed by 0.01 e in the median, and by about 0.3 e at most, in perchlorates, where our DFT code's match a calculation with all the electrons."}, "notes": ["Sites are numbered by element in the order of the structure's list, and are given only where an element's atoms differ by 0.05 e or more.", "A Bader charge is not an oxidation state: in a salt it's usually smaller, and in an alloy it also counts how the atoms share the space.", "Our own script averages the atoms' charges, and gives any maximum of the density on a bond between two like atoms of a non-metal or metalloid to those atoms.", "Electrons between the atoms, as in an electride, count as an atom's unless the density has a maximum there."], "values": {"mean_charges_e": {"Ag": -0.32, "Zn": 0.26, "Al": 1.16}, "charges_of_unlike_sites_e": {"Ag1": -0.18, "Ag2": -0.32, "Ag3": -0.51, "Ag4": -0.18}, "mean_basin_volumes_Å3": {"Ag": 18.1, "Zn": 13.6, "Al": 10.6}}, "structure": {"cell": {"a": 8.356, "b": 4.182, "c": 11.106, "beta": 99.74}, "sites": [["Ag", "2a", 0, 0, 0], ["Ag", "4i", 0.0046, 0, 0.2592], ["Ag", "4i", 0.3283, 0, 0.5808], ["Ag", "4i", 0.3279, 0, 0.8435], ["Zn", "4i", 0.3373, 0, 0.3307], ["Zn", "4i", 0.3395, 0, 0.0896], ["Al", "2c", 0, 0, 0.5]], "relaxed_in": "r²SCAN", "starting_structure": "a calculated one from the Alexandria database"}, "ground_state": {"method": "r²SCAN", "program": "our DFT code", "energy_above_hull_meV_per_atom": 30, "magnetic_order": "none"}, "run_times": {"this_property": ["Our DFT code, r²SCAN single point with Bader charges (12 atoms, 480 k-points): 20 s on 16 vCPUs (AMD EPYC)."]}}